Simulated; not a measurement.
{"formula": "K2NaNiF6", "space_group": "I4/mmm", "property": "surface energy and band edges", "of": {"face": "(1 1 0)", "terminations": ["NaNiF4, with F at 1.92 Å beneath it as cut", "F, with 2 K at 0.14 Å beneath it as cut"]}, "method": {"name": "r²SCAN+U (U = 2.4 eV on Ni) on a slab, with HSE06 for the band edges that are marked so", "program": "dft", "known_error": "Magnets with a gap are untested, and on ten faces of other crystals ionisation energies were on average 0.8 eV too low in r²SCAN and 0.4 eV off in HSE06, and up to 1.7 and 1.1 too low. No slab in those tests had a U."}, "notes": ["The slab was started in the crystal's magnetic order, and no other was tried at the face.", "The moments are sizes, for each element's outermost atoms, however deep those lie. Each is within a sphere whose radius is about 0.4 of its atom's shortest bond, so a change in that bond at the face changes the value by that alone.", "The cut breaks 24.3 K–F (2.87 to 2.92 Å), 3.0 Na–F (2.21 Å) and 3.0 Ni–F (1.92 Å) bonds per nm², for the two new faces together.", "The slab's two sides differ, so its energy and stress are their means, and any pair of numbers is in the order of the terminations.", "In the slab's middle, the orbitals that have a U started from the crystal's own filling. Near its faces they went on from a thinner slab's, which had started from that too. The free atoms were slightly shaken. The outer ions' other fillings weren't searched, and one may lie lower.", "The slab is bare and stoichiometric. A learned potential (PET-OMat) chose its cut and starting positions, from which r²SCAN+U relaxed it, with its middle held. A reconstruction may have been missed.", "The remaining notes are on the crystal's structure and ground state.", "In our tests on five chlorides and bromides, the gap in r²SCAN with a U was up to 1.5 eV too narrow. We have tested no fluoride, whose gap may be several eV too narrow.", "r²SCAN+U can choose the wrong magnetic order, or give one to a crystal that really has none.", "With a U, an order of the d orbitals can distort a crystal far more than it really does."], "caution": "Some of these results are doubtful; see the notes after them.", "structure": {"cell": {"a": 5.828, "c": 7.991}, "sites": [["K", "4d", 0, 0.5, 0.25], ["Na", "2a", 0, 0, 0], ["Ni", "2b", 0, 0, 0.5], ["F", "4e", 0, 0, 0.2771], ["F", "8h", 0.2675, 0.2675, 0]], "relaxed_in": "r²SCAN+U (U = 2.4 eV on Ni)", "starting_structure": "a calculated one from the Materials Project", "slab": {"atoms": 50, "thickness_A": 20.6, "surface_cell": {"a": 5.74, "b": 5.74, "gamma": 91.8}}}, "values": {"mean_surface_energy_J_per_m2": 0.45, "ionisation_energy_eV": [6.74, 6.29], "electron_affinity_eV": [5.75, 5.3], "ionisation_energy_hse06_eV": [7.78, 7.35], "electron_affinity_hse06_eV": [4.96, 4.53], "mean_tensile_surface_stress_averaged_over_directions_N_per_m": 0.6, "outer_atoms_move_out_from_slab_middle_A": [{"Na": 0.12, "Ni": -0.07, "F": 0.03}, {"F": 0.03}], "moment_within_spheres_of_topmost_atoms_μB": [{"Ni": 0.89}, {"Ni": 0.89}], "their_moment_within_spheres_in_the_crystal_μB": [{"Ni": 0.89}, {"Ni": 0.89}]}, "ground_state": {"method": "r²SCAN+U", "program": "dft", "energy_above_hull_meV_per_atom": 0, "magnetic_order": "ferromagnetic", "kind_of_order_is_decided_in_this_method": false}, "notes_on_the_results": {"notes": ["In HSE06 the crystal and the slab may have their open shells in different states, so its band edges are less sure.", "Another cut of this face gives 0.55 J/m².", "The remaining notes are on the crystal's structure and ground state.", "The crystal's relaxation began in space group Fm-3m with 10 atoms in the primitive cell, and didn't keep that symmetry.", "The magnetic order is undecided, since the lowest states are too close to rank with confidence.", "The gap depends on the order: in r²SCAN+U and on the same k-points, another state, with opposed spins and no net moment, has a gap that is 0.23 eV wider."]}, "run_times": {"this_property": ["The learned potential PET-OMat, first guess at the structure, which DFT may not use (10 atoms): 9 s on 4 vCPUs (Intel Xeon).", "The learned potential PET-OMat, screening and relaxations of candidate slabs, 3 runs (at most 96 atoms): from 2.4 min (1 face) to 4.6 min (12 faces) on 16 vCPUs, summing to 10 min.", "r²SCAN+U single point, 14 runs (spin-polarised): from 17 s (30 atoms, 9 k-points, cell with vacuum) to 3.6 min (100 atoms, 15 k-points, cell with vacuum) on 16 vCPUs, summing to 16 min.", "r²SCAN+U single point, 2 runs (10 atoms, spin-polarised): 15 s (240 k-points) and 20 s (225 k-points) on 4 vCPUs (AMD EPYC).", "r²SCAN+U relaxation in a fixed cell, 11 runs (spin-polarised): from 29 s (10 atoms, 240 k-points, 5 steps) to 6.8 min (100 atoms, 12 k-points, cell with vacuum, 7 steps) on 16 vCPUs, summing to 29 min.", "r²SCAN+U single point with band energies, 4 runs (spin-polarised, cell with vacuum): from 2.5 min (50 atoms, 25 k-points, bands at 38 k-points) to 6.5 min (100 atoms, 15 k-points, bands at 22 k-points) on 16 vCPUs (AMD EPYC), summing to 16 min.", "r²SCAN+U single point with band energies, 2 runs (10 atoms, bands at 1 k-point, spin-polarised): 8 s (75 k-points) and 10 s (5×5×5 k-mesh) on 4 vCPUs (AMD EPYC).", "HSE06 single point with band energies (10 atoms, 75 k-points, bands at 1 k-point, spin-polarised): 16 s on 16 vCPUs (AMD EPYC).", "HSE06 single point, 3 runs (9 k-points, spin-polarised, cell with vacuum): from 23 min (30 atoms) to 70 min (40 atoms) on 16 vCPUs (AMD EPYC), summing to 2.2 h.", "HSE06 single point, unfinished (60 atoms, 6 k-points, spin-polarised, cell with vacuum): 5.0 h on 16 vCPUs (AMD EPYC).", "Together these used 135 vCPU-hours.", "These runs were for 4 cuts of its faces together."]}}